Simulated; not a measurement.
{"formula": "CrFeP", "space_group": "Pnma", "property": "effective masses", "method": {"name": "r²SCAN without spin–orbit coupling or phonons, as the bare bands' conductivity masses, averaged over each edge's carriers at 300 K", "program": "The DFT code and BoltzTraP2 26.3.1", "known_error": "We have no test on magnets or on bands as narrow as its electrons', whose masses depend strongly on the functional, and whose real carriers often hop as small polarons."}, "notes": ["A carrier's mass is the harmonic mean over directions.", "The distance to the next band is the least at one k-point, among the states within 0.1 eV of the edge.", "The moments are held in their order, which a real crystal may have lost at 300 K. Another order, even of nearly the same energy, can halve or double a heavy mass.", "Coordinates of k are in the reciprocal axes of the conventional cell.", "The remaining notes are on the crystal's structure and ground state.", "r²SCAN's large moments can open a gap in a chalcogenide or pnictide of Fe, Co or Ni that is really a metal, as FeSe is, though a real gap may also be over twice as wide.", "r²SCAN can choose the wrong magnetic order, or give one to a crystal that really has none."], "caution": "Some of these results are doubtful; see the notes after them.", "structure": {"cell": {"a": 5.854, "b": 3.576, "c": 6.566}, "sites": [["Cr", "4c", 0.0211, 0.25, 0.175], ["Fe", "4c", 0.1443, 0.25, 0.563], ["P", "4c", 0.2752, 0.25, 0.876]], "relaxed_in": "r²SCAN", "starting_structure": "a measured one from the Crystallography Open Database"}, "values": {"electron_mass_mₑ": 5.3, "electron_masses_by_direction_mₑ": {"along c": 3.7, "along b": 4.9, "along a": 10}, "electron_density_of_states_mass_mₑ": 14, "effective_density_of_conduction_states_at_300_K_per_cm3": 1.3e+21, "conduction_bottom_at": "near k = (0.5, 0.2, 0)", "distance_to_the_next_conduction_band_of_its_spin_eV": 0.0, "hole_mass_mₑ": 2.6, "hole_masses_by_direction_mₑ": {"along a": 2.0, "along b": 2.3, "along c": 4.2}, "hole_density_of_states_mass_mₑ": 3.9, "effective_density_of_valence_states_at_300_K_per_cm3": 1.9e+20, "valence_top_at": "near k = (0, 0.07, 0)", "distance_to_the_next_valence_band_of_its_spin_eV": 0.05}, "ground_state": {"method": "r²SCAN", "program": "dft", "energy_above_hull_meV_per_atom": 0, "magnetic_order": "antiferromagnetic"}, "notes_on_the_results": {"notes": ["HSE06 leaves no gap, so the real crystal may be a semimetal without these band edges."]}, "run_times": {"this_property": ["r²SCAN single point with band energies, 6 runs (12 atoms, 280 k-points, spin-polarised): from 28 s (bands at 12 k-points) to 93 s (bands at 320 k-points) on 16 vCPUs, summing to 7.5 min.", "r²SCAN single point with band energies (12 atoms, 280 k-points, bands at 1 k-point, spin-polarised): 2.0 min on 4 vCPUs (AMD EPYC).", "BoltzTraP2, band interpolation and Boltzmann transport (12 atoms, 16 bands, 592 irreducible k-points): 43 s on 4 vCPUs (AMD EPYC).", "Together these used 2.2 vCPU-hours."]}}